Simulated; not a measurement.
{"formula": "LaRhS3", "space_group": "Pnma", "property": "infrared spectrum", "method": {"name": "r²SCAN, from the harmonic vibrations at Γ and the Born charges", "program": "dft", "known_error": "In our tests of r²SCAN on 200 measured infrared and Raman lines of 41 crystals, half of the frequencies were within 1.6% and nine in ten within 7%, soft ones worst, but no intensity was compared with a measurement."}, "notes": ["By symmetry, the optical modes are 10Ag + 5B1g + 10B2g + 5B3g, seen in Raman spectra alone; 9B1u + 4B2u + 9B3u, seen in infrared spectra alone; and 5Au, seen in neither.", "Only a few kinds of bond are examined in naming a mode's motion, so it may also stretch others.", "The lines are at their harmonic, transverse frequencies. Stability away from Γ wasn't calculated. Intensities are areas, averaged over directions and for a mole of the formula as it's written. A relative one has the largest as 100, and is null where symmetry forbids the line. Brackets give the direction of the field that is absorbed. Only the main shares of the kinetic energy are given."], "values": {"infrared_active_lines": 22, "strongest_line_cm-1": 279, "its_intensity_km_per_mol": 519, "total_intensity_km_per_mol": 1683, "highest_polar_longitudinal_frequency_cm-1": 346, "lines": [{"frequency_cm-1": 56, "symmetry": "Ag", "relative_intensity": null, "raman_active": true, "kinetic_energy": "La 89%"}, {"frequency_cm-1": 65, "symmetry": "Au", "relative_intensity": null, "raman_active": false, "kinetic_energy": "Rh 51%, S 28%, La 21%"}, {"frequency_cm-1": 67, "symmetry": "B1g", "relative_intensity": null, "raman_active": true, "kinetic_energy": "La 87%"}, {"frequency_cm-1": 67, "symmetry": "B1u (∥ c)", "relative_intensity": 0, "raman_active": false, "kinetic_energy": "Rh 57%, S 36%"}, {"frequency_cm-1": 83, "symmetry": "B3u (∥ a)", "relative_intensity": 17, "raman_active": false, "kinetic_energy": "La 62%, Rh 21%, S 16%"}, {"frequency_cm-1": 93, "symmetry": "B3u (∥ a)", "relative_intensity": 6, "raman_active": false, "kinetic_energy": "La 48%, Rh 32%, S 20%"}, {"frequency_cm-1": 93, "symmetry": "B2u (∥ b)", "relative_intensity": 7, "raman_active": false, "kinetic_energy": "La 46%, Rh 36%, S 18%"}, {"frequency_cm-1": 94, "symmetry": "B3g", "relative_intensity": null, "raman_active": true, "kinetic_energy": "La 94%"}, {"frequency_cm-1": 95, "symmetry": "B2g", "relative_intensity": null, "raman_active": true, "kinetic_energy": "Rh 43%, La 35%, S 23%"}, {"frequency_cm-1": 99, "symmetry": "Ag", "relative_intensity": null, "raman_active": true, "kinetic_energy": "La 51%, Rh 32%, S 18%"}, {"frequency_cm-1": 102, "symmetry": "B1u (∥ c)", "relative_intensity": 36, "raman_active": false, "kinetic_energy": "La 47%, Rh 29%, S 24%"}, {"frequency_cm-1": 102, "symmetry": "Au", "relative_intensity": null, "raman_active": false, "kinetic_energy": "La 78%, Rh 17%"}, {"frequency_cm-1": 116, "symmetry": "B3u (∥ a)", "relative_intensity": 2, "raman_active": false, "kinetic_energy": "Rh 46%, La 31%, S 23%"}, {"frequency_cm-1": 119, "symmetry": "B2g", "relative_intensity": null, "raman_active": true, "kinetic_energy": "La 65%, Rh 20%, S 15%"}, {"frequency_cm-1": 127, "symmetry": "Ag", "relative_intensity": null, "raman_active": true, "kinetic_energy": "La 46%, Rh 36%, S 19%"}, {"frequency_cm-1": 128, "symmetry": "B1g", "relative_intensity": null, "raman_active": true, "kinetic_energy": "Rh 73%, S 26%"}, {"frequency_cm-1": 132, "symmetry": "B2g", "relative_intensity": null, "raman_active": true, "kinetic_energy": "La 83%"}, {"frequency_cm-1": 134, "symmetry": "B1u (∥ c)", "relative_intensity": 0, "raman_active": false, "kinetic_energy": "La 90%"}, {"frequency_cm-1": 134, "symmetry": "B3g", "relative_intensity": null, "raman_active": true, "kinetic_energy": "Rh 74%, S 21%"}, {"frequency_cm-1": 164, "symmetry": "Ag", "relative_intensity": null, "raman_active": true, "kinetic_energy": "Rh 50%, S 46%"}, {"frequency_cm-1": 176, "symmetry": "B2g", "relative_intensity": null, "raman_active": true, "kinetic_energy": "Rh 54%, S 36%"}, {"frequency_cm-1": 202, "symmetry": "Au", "relative_intensity": null, "raman_active": false, "kinetic_energy": "S 100%"}, {"frequency_cm-1": 209, "symmetry": "B3g", "relative_intensity": null, "raman_active": true, "kinetic_energy": "S 96%"}, {"frequency_cm-1": 211, "symmetry": "B3u (∥ a)", "relative_intensity": 38, "raman_active": false, "kinetic_energy": "S 90%"}, {"frequency_cm-1": 213, "symmetry": "B2u (∥ b)", "relative_intensity": 23, "raman_active": false, "kinetic_energy": "S 89%"}, {"frequency_cm-1": 216, "symmetry": "B1g", "relative_intensity": null, "raman_active": true, "kinetic_energy": "S 82%"}, {"frequency_cm-1": 218, "symmetry": "B1u (∥ c)", "relative_intensity": 13, "raman_active": false, "kinetic_energy": "S 84%"}, {"frequency_cm-1": 224, "symmetry": "Ag", "relative_intensity": null, "raman_active": true, "kinetic_energy": "S 85%"}, {"frequency_cm-1": 238, "symmetry": "B2g", "relative_intensity": null, "raman_active": true, "kinetic_energy": "S 89%"}, {"frequency_cm-1": 248, "symmetry": "B3u (∥ a)", "relative_intensity": 4, "raman_active": false, "kinetic_energy": "S 90%"}, {"frequency_cm-1": 250, "symmetry": "Ag", "relative_intensity": null, "raman_active": true, "kinetic_energy": "S 96%"}, {"frequency_cm-1": 271, "symmetry": "B1u (∥ c)", "relative_intensity": 39, "raman_active": false, "kinetic_energy": "S 66%, Rh 33%", "motion": "stretches Rh–S"}, {"frequency_cm-1": 272, "symmetry": "Au", "relative_intensity": null, "raman_active": false, "kinetic_energy": "S 69%, Rh 31%", "motion": "stretches Rh–S"}, {"frequency_cm-1": 274, "symmetry": "B2g", "relative_intensity": null, "raman_active": true, "kinetic_energy": "S 95%"}, {"frequency_cm-1": 274, "symmetry": "B3g", "relative_intensity": null, "raman_active": true, "kinetic_energy": "S 93%", "motion": "stretches Rh–S"}, {"frequency_cm-1": 276, "symmetry": "B1g", "relative_intensity": null, "raman_active": true, "kinetic_energy": "S 93%", "motion": "stretches Rh–S"}, {"frequency_cm-1": 279, "symmetry": "B2u (∥ b)", "relative_intensity": 100, "raman_active": false, "kinetic_energy": "S 70%, Rh 29%", "motion": "stretches Rh–S"}, {"frequency_cm-1": 281, "symmetry": "Ag", "relative_intensity": null, "raman_active": true, "kinetic_energy": "S 52%, Rh 47%", "motion": "stretches Rh–S"}, {"frequency_cm-1": 281, "symmetry": "B2u (∥ b)", "relative_intensity": 0, "raman_active": false, "kinetic_energy": "S 95%", "motion": "stretches Rh–S"}, {"frequency_cm-1": 281, "symmetry": "Au", "relative_intensity": null, "raman_active": false, "kinetic_energy": "S 99%", "motion": "stretches Rh–S"}, {"frequency_cm-1": 284, "symmetry": "B1u (∥ c)", "relative_intensity": 2, "raman_active": false, "kinetic_energy": "S 88%"}, {"frequency_cm-1": 290, "symmetry": "B3u (∥ a)", "relative_intensity": 0, "raman_active": false, "kinetic_energy": "S 94%", "motion": "stretches Rh–S"}, {"frequency_cm-1": 290, "symmetry": "B3u (∥ a)", "relative_intensity": 23, "raman_active": false, "kinetic_energy": "S 72%, Rh 28%", "motion": "stretches Rh–S"}, {"frequency_cm-1": 295, "symmetry": "B2g", "relative_intensity": null, "raman_active": true, "kinetic_energy": "S 66%, Rh 34%", "motion": "stretches Rh–S"}, {"frequency_cm-1": 298, "symmetry": "B1u (∥ c)", "relative_intensity": 1, "raman_active": false, "kinetic_energy": "S 90%", "motion": "stretches Rh–S"}, {"frequency_cm-1": 305, "symmetry": "Ag", "relative_intensity": null, "raman_active": true, "kinetic_energy": "S 96%", "motion": "stretches Rh–S"}, {"frequency_cm-1": 309, "symmetry": "Ag", "relative_intensity": null, "raman_active": true, "kinetic_energy": "S 79%, Rh 21%", "motion": "stretches Rh–S"}, {"frequency_cm-1": 310, "symmetry": "B3u (∥ a)", "relative_intensity": 0, "raman_active": false, "kinetic_energy": "S 80%, Rh 20%", "motion": "stretches Rh–S"}, {"frequency_cm-1": 311, "symmetry": "B2g", "relative_intensity": null, "raman_active": true, "kinetic_energy": "S 79%, Rh 21%", "motion": "stretches Rh–S"}, {"frequency_cm-1": 314, "symmetry": "B2g", "relative_intensity": null, "raman_active": true, "kinetic_energy": "S 92%", "motion": "stretches Rh–S"}, {"frequency_cm-1": 316, "symmetry": "B1u (∥ c)", "relative_intensity": 2, "raman_active": false, "kinetic_energy": "S 96%", "motion": "stretches Rh–S"}, {"frequency_cm-1": 316, "symmetry": "B3g", "relative_intensity": null, "raman_active": true, "kinetic_energy": "S 88%", "motion": "stretches Rh–S"}, {"frequency_cm-1": 318, "symmetry": "B1g", "relative_intensity": null, "raman_active": true, "kinetic_energy": "S 86%", "motion": "stretches Rh–S"}, {"frequency_cm-1": 330, "symmetry": "B2g", "relative_intensity": null, "raman_active": true, "kinetic_energy": "S 97%", "motion": "stretches Rh–S"}, {"frequency_cm-1": 337, "symmetry": "Ag", "relative_intensity": null, "raman_active": true, "kinetic_energy": "S 99%", "motion": "stretches Rh–S"}, {"frequency_cm-1": 342, "symmetry": "B1u (∥ c)", "relative_intensity": 8, "raman_active": false, "kinetic_energy": "S 82%, Rh 18%", "motion": "stretches Rh–S"}, {"frequency_cm-1": 343, "symmetry": "B3u (∥ a)", "relative_intensity": 1, "raman_active": false, "kinetic_energy": "S 88%", "motion": "stretches Rh–S"}]}, "structure": {"cell": {"a": 7.827, "b": 3.829, "c": 13.073}, "sites": [["La", "4c", 0.0987, 0.25, 0.1708], ["Rh", "4c", 0.3307, 0.25, 0.9498], ["S", "4c", -0.002, 0.25, 0.4006], ["S", "4c", 0.1849, 0.25, 0.7879], ["S", "4c", 0.3395, 0.25, 0.5013]], "relaxed_in": "r²SCAN", "starting_structure": "a calculated one from the Alexandria database"}, "ground_state": {"method": "r²SCAN", "program": "dft", "energy_above_hull_meV_per_atom": 8, "magnetic_order": "none"}, "notes_on_the_results": {"notes": ["The Born charges, as means over directions and each element's atoms, are 4.59 for La, 1.09 for Rh and −1.89 for S. A line's dipole needn't follow from the mean Born charges, since their principal values run from −0.47 to 2.82 for Rh and from −3.21 to −0.68 for S.", "The remaining notes are on the crystal's structure and ground state.", "At its size, the gap in r²SCAN is typically 20 to 40% too narrow, by our tests, and can be under half the real one."]}, "run_times": {"this_property": ["r²SCAN DFPT Γ-point phonons, permittivity and Born charges with their ground state (20 atoms, 60 k-points, further k-points of its own for the field's response): 3.4 min on 16 vCPUs (Intel Xeon)."]}}